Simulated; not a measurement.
{"title": "Solution and diffusion of N in amorphous Ti₃₅Al₁₅N₅₀", "host": "amorphous Ti₃₅Al₁₅N₅₀", "guest": "N", "method": "Plane-wave PAW DFT in VASP 6.6.1, as means over periodic cells of 100 to 120 atoms that learned potentials quenched. The learned potential PET-MAD-S 1.6 mapped the guest's sites and hops. r²SCAN chose among them, and relaxed the lowest site and the highest saddle. PBEsol and RPBE are single points on those structures, scaled to their own volumes of the host, and may themselves prefer others. The searches, relaxations and vibrations used 400 eV, the k-point (¼, ¼, ¼), Gaussian smearing of 0.15 eV and, for most elements, cheaper PAW files. The final single points used 500 eV, a shifted 2×2×2 mesh and smearing of 0.1 eV, extrapolated to none, with the files N_GW_new, Al, Ti_sv. Atoms were moved without spin. r²SCAN's final run was repeated from starting moments for the glass alone, and for another structure if that or a rough test of its own gained over 0.01 eV. The lower counts, and the other methods have no spin. r²SCAN favours moments, so a few μB in a cell needn't mean that the real glass is magnetic. The potential's own forces on the glass alone were subtracted from it, and we added weak springs against the glass's rearrangements, which it puts too low. Sites and tops were ranked by DFT's single points, less the potential's estimate of their further relaxation, and it also chose the steps of DFT's relaxations. The highest saddle was converged on DFT's forces, has a negative curvature along its mode, and was relaxed to both sides. The energies of the other sites and tops are r²SCAN's single points at structures that the potential relaxed, and so are too high, and can lie over the converged saddle. The chain's neighbours and jumps are all the potential's, and its sample of places is spread evenly over the potential's ranking.", "lab_check": "This sort of case hasn't been checked against measurements. For H in metallic glasses, the same calculation mostly gave barriers that were too high, by 30 to 80%, and too low a D.", "known_errors": "Six cells with H, O or F were repeated in r²SCAN in four ways: on a 3×3×3 mesh, at 600 eV with more exact PAW files, relaxed on the final settings, and in a second program (our DFT code). The activation energy of diffusion moved by at most 0.08 eV or 6%, and the solution energy by at most 0.03 eV or 14% for H, and 0.11 eV or 3% for O and F. The search can err by more. A harder map, from another seed, changed neither energy in three cells with H. In six with O or F it left the solution energy alone, and changed the activation energy by −7 to +3%, or once by −13% through a fall of the glass's own. In three with Cl it moved the solution energy by −0.9 to +0.2 eV (up to 70%), and the activation energy by −8 to +39%. Relaxing four more sites in DFT gave a lower total energy in 2 of 12 cells with O or F, by 8 and 24% of the activation energy, perhaps through falls of the glass's own. No other guest had these tests. They came before a further search, with the guest in each host atom's place, which a cell names if it had it. Between the cells of one glass, the activation energy of diffusion has a standard deviation of about 15%. The solution energy's is 0.06 eV for H in alloys and 0.2 eV in nitrides and carbides (of a typical 0.4 eV), 0.2 to 0.3 eV for N, O and F (about 10%), 0.3 to 0.4 eV for B, C and Cl (35 to 50%), and 0.2, 0.45 and 0.7 eV for He, S and Ar (about 20%). Br's is 0.7 eV, as large as its typical value. A smaller difference between two hosts may be chance.", "the_host": {"cells": "3 periodic cells with no surface, chosen from four or five for a low energy and no strong Bragg peak, though so small a cell can be partly ordered or demixed. Learned potentials quenched them from the melt (NEP89, under 1 GPa, at about 400 K/ps; PET-MAD-S 1.6 at about 200 K/ps), with springs to keep hot anions from pairing. The learned PET-MAD-S 1.6 annealed each briefly and kept whichever of 430 or more local disturbances, swaps of unlike atoms among them, lowered it, and r²SCAN relaxed it to about zero stress, in our DFT code, which also gave its density and modulus. Such a glass can still settle further, and a deposited film can be more porous, less pure or crystalline.", "atoms_in_a_cell": {"Al": 18, "N": 60, "Ti": 42}, "density_g_cm3": 4.16, "rough_bulk_modulus_GPa": 170}, "definitions": "The guest is one added, neutral atom in a cell of fixed size. No atom is taken out, so a slow reaction with the film could end lower. Its solution energy is that of the lowest site found, over the glass and one atom's share of N₂ gas, in the same method. The activation energy of permeation is that of the highest saddle on the lowest chain of hops found that repeats without end, in whichever direction is easiest, from the same zero, and can be negative. That of diffusion is the difference of the two. Both are for a dilute guest that has found the lowest site, with no pores, surfaces or other guests, and none of the three includes vibrations. A chain restores the glass once in each period, so any easier way that leaves it changed, as by trading places with its atoms, is missed. Sites at which the potential shows that the glass has had a fall of its own aren't used. Where DFT still finds that the glass's moves at the site or the saddle lower it without the guest, that energy counts from the lower glass. The guest's own damage can hide such a fall, and none is taken out of the total energies of the chain and the other places. Vibrations are the guest's own, harmonic, with the host held, and at the saddle the two highest count. All three can be real there, since the unstable mode also moves the host. A zero-point term is to be added to its energy. D can be off by several orders of magnitude, and by most when cold. It's the chain's mean squared jump times the quantum harmonic rate from the lowest site over the highest saddle, with no tunnelling, no other sites filled and no other saddles. Its mean over the cells is geometric. A partial volume comes from the rise in pressure and the host's rough bulk modulus, and so does the estimated change at a relaxed volume, which isn't included in any value. Neighbours are at most 15% farther than the nearest atom, or 28% once each distance is divided by the sum of the two covalent radii. atoms_near gives the x, y and z from the guest, in Å, of the atoms within 3.4 Å. Charges are Bader's.", "means_over_the_cells": {"solution_energy_eV": {"r²SCAN": -2.22, "PBEsol": -2.03, "RPBE": -1.5}, "activation_energy_of_permeation_eV": {"r²SCAN": 1.14, "PBEsol": 1.36, "RPBE": 1.64}, "activation_energy_of_diffusion_eV": {"r²SCAN": 3.36, "PBEsol": 3.4, "RPBE": 3.14}, "zero-point_terms_eV": {"r²SCAN": {"solution_energy": 0.02, "activation_energy_of_permeation": 0.0, "activation_energy_of_diffusion": -0.02}}, "log10_of_D_in_m²_per_s": {"25 °C": {"r²SCAN": -63.4, "PBEsol": -64.0, "RPBE": -59.7, "spread": 4.3}, "100 °C": {"r²SCAN": -52.0, "PBEsol": -52.5, "RPBE": -49.0, "spread": 3.4}, "400 °C": {"r²SCAN": -31.8, "PBEsol": -32.0, "RPBE": -30.1, "spread": 1.9}}, "log10_of_the_ideal_gas's_pressure_in_bar_that_half_fills_the_lowest_site": {"25 °C": {"r²SCAN": -66.3, "PBEsol": -60.1, "RPBE": -42.1, "spread": 24.3}, "100 °C": {"r²SCAN": -51.2, "PBEsol": -46.2, "RPBE": -31.8, "spread": 19.4}, "400 °C": {"r²SCAN": -24.5, "PBEsol": -21.7, "RPBE": -13.7, "spread": 10.7}}}, "methods_agree_on_the_sign_of": {"solution_energy": true, "activation_energy_of_permeation": true}, "methods'_spread_as_a_%_of_the_activation_energy_of_diffusion": 8, "by_cell": {"cell 1": {"search": "On the potential, 220 starts, 100 shakes of the lower sites and 675 rough paths gave sites at 154 places over 1 Å apart, and 35 saddles. No saddles were found to join 22 of the paths that were refined, which count by their highest points.", "solution_energy_eV": {"r²SCAN": -2.17, "PBEsol": -1.92, "RPBE": -1.4}, "activation_energy_of_permeation_eV": {"r²SCAN": 1.12, "PBEsol": 1.58, "RPBE": 1.63}, "activation_energy_of_diffusion_eV": {"r²SCAN": 3.28, "PBEsol": 3.5, "RPBE": 3.02}, "r²SCAN": {"lowest_site": {"neighbours_Å": "Al 1.98, Al 2.01, Ti 2.13, Ti 2.38, Ti 2.46, Ti 2.69, Ti 2.70", "charge_e": -2.05, "cell's_moment_μB": {"with_the_guest": 0.0, "glass_alone": 0.0}, "wavenumbers_per_cm": "265, 369, 572", "partial_volume_Å³": -0.1, "estimated_change_at_a_relaxed_volume_eV": 0.0, "host's_largest_move_Å": "Al 0.74", "without_the_guest": "the glass relaxes back", "atoms_near": "Al -0.79 1.79 -0.30; Al 0.75 -1.48 -1.14; Ti -1.74 -1.11 0.48; Ti 2.05 0.77 -0.92; Ti 0.73 -1.61 1.71; Ti -1.22 -0.37 -2.37; Ti 1.22 1.68 1.73; N -0.20 -2.69 0.15; N 0.98 2.52 -0.12; N -1.89 1.37 -1.73; N 1.39 -0.02 2.68; N -2.73 0.13 1.75; N -2.69 -1.44 -1.20"}, "highest_saddle": {"neighbours_Å": "Ti 1.81, Ti 1.98, Ti 2.23", "charge_e": -1.35, "cell's_moment_μB": {"with_the_guest": 0.0, "glass_alone": 0.0}, "wavenumbers_per_cm": "177, 428, 748", "partial_volume_Å³": 14.9, "estimated_change_at_a_relaxed_volume_eV": -0.12, "host's_largest_move_Å": "N 0.94", "without_the_guest": "the glass relaxes back", "atoms_near": "Ti 1.53 0.86 -0.46; Ti -0.97 1.33 1.10; Ti -1.72 0.57 -1.30; N -2.23 -0.40 0.38; N 0.61 2.45 0.27; Ti 0.87 -0.25 2.38; N 0.57 -2.08 1.53; N -0.32 1.66 -2.36; N 2.42 0.85 1.37; N -1.40 -1.25 -2.26; Ti -1.89 -2.30 -0.58; Al 1.61 -2.58 0.09; N 2.76 -1.22 -0.57; Ti -1.94 -1.43 2.05; N -1.06 0.21 2.99"}, "total_energies_over_the_lowest_site's_on_the_searches'_settings_eV": {"an_even_sample_of_the_places": [["4 Ti", 0.52], ["2 Al, 1 Ti", 1.64], ["2 Al, 2 Ti", 2.44], ["2 Al, 1 N, 1 Ti", 3.15], ["3 Ti", 3.23], ["1 Al, 1 N, 2 Ti", 3.57], ["1 N, 3 Ti", 3.73], ["1 Al, 1 N, 4 Ti", 3.91], ["1 Al, 1 N, 2 Ti", 4.21], ["1 N, 2 Ti", 4.78]], "one_period_of_the_chain": [{"from": "1 Al, 1 N, 5 Ti", "site_eV": 2.48, "jump_Å": 1.8, "through": "2 Ti", "converged_saddle_eV": 3.33}, {"from": "2 Ti", "site_eV": 3.52, "jump_Å": 1.2, "saddle": "none on the potential"}, {"from": "5 Ti", "site_eV": 1.99, "jump_Å": 1.8, "through": "4 Ti", "top_eV": 2.03}, {"from": "1 Al, 3 Ti", "site_eV": 1.1, "jump_Å": 0.9, "through": "1 Al, 4 Ti", "top_eV": 1.4}, {"from": "1 Al, 4 Ti", "site_eV": 0.57, "jump_Å": 0.0, "through": "1 Al, 4 Ti", "top_eV": 0.58}, {"from": "1 Al, 4 Ti", "site_eV": 0.49, "jump_Å": 1.8, "through": "1 Al, 2 Ti", "top_eV": 1.17}, {"from": "1 Al, 4 Ti", "site_eV": 0.93, "jump_Å": 3.1, "through": "2 Ti", "rough_path's_top_eV": 2.12}, {"from": "4 Ti", "site_eV": 1.13, "jump_Å": 0.5, "through": "5 Ti", "top_eV": 1.25}, {"from": "5 Ti", "site_eV": 1.34, "jump_Å": 0.3, "through": "5 Ti", "top_eV": 1.86}, {"from": "5 Ti", "site_eV": 1.76, "jump_Å": 2.1, "through": "5 Ti", "rough_path's_top_eV": 1.86}, {"from": "4 Ti", "site_eV": 2.04, "jump_Å": 2.0, "through": "3 Ti", "rough_path's_top_eV": 2.92}, {"from": "1 Al, 5 Ti", "site_eV": 0.81, "jump_Å": 0.5, "through": "5 Ti", "rough_path's_top_eV": 1.38}, {"from": "5 Ti", "site_eV": 0.31, "jump_Å": 2.1, "saddle": "none on the potential"}, {"from": "3 Ti", "site_eV": 3.23, "jump_Å": 1.2, "through": "3 Ti", "top_eV": 3.41}, {"from": "1 N, 5 Ti", "site_eV": 2.46, "jump_Å": 0.3, "through": "1 N, 5 Ti", "top_eV": 2.54}]}}}, "cell 2": {"search": "On the potential, 220 starts, 100 shakes of the lower sites and 683 rough paths gave sites at 142 places over 1 Å apart, and 54 saddles. No saddles were found to join 42 of the paths that were refined, which count by their highest points. Of its 268 minima, 7 weren't used, as the glass there had made a move that, on the potential, also lowers it without the guest.", "solution_energy_eV": {"r²SCAN": -1.98, "PBEsol": -1.77, "RPBE": -1.29}, "activation_energy_of_permeation_eV": {"r²SCAN": 1.64, "PBEsol": 1.79, "RPBE": 2.21}, "activation_energy_of_diffusion_eV": {"r²SCAN": 3.62, "PBEsol": 3.56, "RPBE": 3.5}, "r²SCAN": {"lowest_site": {"neighbours_Å": "Al 1.88, Ti 2.05, Ti 2.08, Ti 2.09, Ti 2.09", "charge_e": -1.79, "cell's_moment_μB": {"with_the_guest": 0.0, "glass_alone": 2.05}, "wavenumbers_per_cm": "461, 584, 689", "partial_volume_Å³": 6.1, "estimated_change_at_a_relaxed_volume_eV": -0.02, "host's_largest_move_Å": "N 0.50", "without_the_guest": "the glass relaxes back", "atoms_near": "Al 0.28 -1.75 -0.61; Ti 1.41 0.47 -1.42; Ti -0.93 -0.70 1.72; Ti 1.64 -0.18 1.27; Ti -0.62 1.92 0.54; N 0.58 -2.11 1.24; N 0.99 1.62 1.88; N -2.26 0.84 1.21; N -0.21 0.28 -2.72; N 0.94 2.39 -1.03; N 2.95 0.53 -0.06; N -1.32 -2.40 -1.28; N 1.80 -1.78 -1.68; Al -1.60 -0.99 -2.63; Ti -0.66 2.20 -2.42"}, "highest_saddle": {"neighbours_Å": "Ti 1.87, Al 1.87, Ti 2.30, Ti 2.36", "charge_e": -1.74, "cell's_moment_μB": {"with_the_guest": 1.85, "glass_alone": 2.05}, "wavenumbers_per_cm": "126, 458, 719", "partial_volume_Å³": 6.3, "estimated_change_at_a_relaxed_volume_eV": -0.02, "host's_largest_move_Å": "N 1.84", "without_the_guest": "the glass relaxes to another state, at +2.06 eV on the searches' settings", "atoms_near": "Ti -1.59 0.91 -0.37; Al 0.66 0.29 1.72; Ti -0.57 -2.22 -0.25; Ti 2.15 -0.10 -0.97; N 1.34 -1.86 -1.12; N -2.29 -1.19 -0.17; N 2.33 -0.35 1.16; Ti 0.32 1.35 -2.44; N 1.69 1.95 -1.14; N -1.25 -0.13 -2.68; N -1.45 2.49 0.89; Ti 0.11 -1.69 -2.76; Ti 2.03 -2.45 0.71; N 0.65 1.94 2.55; N 0.42 -1.09 3.08; Ti 0.26 3.33 -0.40"}, "total_energies_over_the_lowest_site's_on_the_searches'_settings_eV": {"an_even_sample_of_the_places": [["1 Al, 3 Ti", 0.39], ["2 Al, 3 Ti", 1.54], ["2 Al, 3 Ti", 2.45], ["1 N, 5 Ti", 3.13], ["1 N, 3 Ti", 3.69], ["2 Al, 1 N, 2 Ti", 3.63], ["1 Al, 1 N, 2 Ti", 3.71], ["1 N, 5 Ti", 4.12], ["1 N, 4 Ti", 3.94], ["1 Al, 1 N, 2 Ti", 4.07]], "one_period_of_the_chain": [{"from": "1 N, 4 Ti", "site_eV": 2.49, "jump_Å": 2.8, "through": "1 Al, 1 Ti", "converged_saddle_eV": 3.66}, {"from": "1 Al, 3 Ti", "site_eV": 1.94, "jump_Å": 0.9, "saddle": "none on the potential"}, {"from": "2 Al, 2 Ti", "site_eV": 2.46, "jump_Å": 1.2, "through": "2 Al, 1 Ti", "top_eV": 2.58}, {"from": "3 Al, 1 Ti", "site_eV": 2.06, "jump_Å": 1.3, "through": "2 Al, 1 Ti", "top_eV": 2.64}, {"from": "2 Al, 2 Ti", "site_eV": 2.21, "jump_Å": 1.2, "through": "2 Al, 3 Ti", "top_eV": 2.51}, {"from": "2 Al, 3 Ti", "site_eV": 2.25, "jump_Å": 0.1, "through": "2 Al, 3 Ti", "top_eV": 2.41}, {"from": "2 Al, 3 Ti", "site_eV": 2.45, "jump_Å": 0.1, "through": "2 Al, 3 Ti", "top_eV": 3.43}, {"from": "2 Al, 3 Ti", "site_eV": 2.67, "jump_Å": 2.8, "through": "1 Al, 2 Ti", "top_eV": 3.95}, {"from": "1 Al, 2 Ti", "site_eV": 1.01, "jump_Å": 1.2, "through": "1 Al, 1 N, 1 Ti", "rough_path's_top_eV": 3.82}, {"from": "1 Al, 1 N, 3 Ti", "site_eV": 2.7, "jump_Å": 0.1, "through": "1 Al, 1 N, 3 Ti", "top_eV": 2.98}, {"from": "1 Al, 1 N, 3 Ti", "site_eV": 2.84, "jump_Å": 2.3, "through": "1 Al, 1 N, 2 Ti", "top_eV": 3.27}, {"from": "1 Al, 4 Ti", "site_eV": 0.58, "jump_Å": 0.2, "through": "1 Al, 4 Ti", "top_eV": 0.59}, {"from": "4 Ti", "site_eV": 0.35, "jump_Å": 0.1, "through": "4 Ti", "top_eV": 0.49}, {"from": "4 Ti", "site_eV": 0.18, "jump_Å": 1.0, "through": "4 Ti", "rough_path's_top_eV": 1.06}, {"from": "6 Ti", "site_eV": 0.88, "jump_Å": 1.9, "saddle": "none on the potential"}, {"from": "4 Ti", "site_eV": 2.46, "jump_Å": 1.8, "through": "1 N, 5 Ti", "rough_path's_top_eV": 4.08}, {"from": "1 N, 5 Ti", "site_eV": 3.13, "jump_Å": 2.5, "through": "1 N, 5 Ti", "rough_path's_top_eV": 4.04}, {"from": "1 N, 4 Ti", "site_eV": 2.33, "jump_Å": 0.0, "through": "1 N, 4 Ti", "top_eV": 2.37}]}}}, "cell 3": {"search": "On the potential, 220 starts, 100 shakes of the lower sites and 653 rough paths gave sites at 147 places over 1 Å apart, and 20 saddles. No saddles were found to join 15 of the paths that were refined, which count by their highest points.", "solution_energy_eV": {"r²SCAN": -2.5, "PBEsol": -2.41, "RPBE": -1.81}, "activation_energy_of_permeation_eV": {"r²SCAN": 0.67, "PBEsol": 0.72, "RPBE": 1.09}, "activation_energy_of_diffusion_eV": {"r²SCAN": 3.18, "PBEsol": 3.13, "RPBE": 2.9}, "r²SCAN": {"lowest_site": {"neighbours_Å": "Al 1.84, Ti 1.89, Ti 2.06, Ti 2.26, Ti 2.40", "charge_e": -1.86, "cell's_moment_μB": {"with_the_guest": 3.04, "glass_alone": 1.63}, "wavenumbers_per_cm": "318, 440, 767", "partial_volume_Å³": 5.5, "estimated_change_at_a_relaxed_volume_eV": -0.01, "host's_largest_move_Å": "Al 0.45", "without_the_guest": "the glass relaxes back", "atoms_near": "Al 1.19 1.38 0.28; Ti -0.59 -1.67 0.65; Ti -1.79 0.66 -0.78; Ti 0.78 0.12 -2.11; Ti -0.87 0.78 2.10; N -2.44 -1.38 -0.30; N -2.29 1.41 0.98; N 1.63 1.81 -1.50; N 0.58 2.23 1.82; N 1.20 -2.21 1.56; N -0.97 1.50 -2.44; N -1.58 -1.03 2.47; N 2.95 1.00 0.77; N 2.77 -0.69 -1.71"}, "highest_saddle": {"neighbours_Å": "Al 1.87, Ti 1.91, Ti 1.91, Ti 2.19", "charge_e": -1.67, "cell's_moment_μB": {"with_the_guest": 0.0, "glass_alone": 1.63}, "wavenumbers_per_cm": "304, 604, 744", "partial_volume_Å³": 9.3, "estimated_change_at_a_relaxed_volume_eV": -0.03, "host's_largest_move_Å": "N 0.96", "without_the_guest": "the glass relaxes back", "atoms_near": "Al 0.46 -1.80 -0.22; Ti -1.59 0.84 0.65; Ti -0.44 0.38 -1.82; Ti 1.50 0.00 1.59; N -0.46 -0.14 2.29; N 0.98 -0.98 -2.08; N 2.29 1.44 0.50; N 2.21 -1.63 0.46; N -1.79 1.97 -1.14; Ti -1.52 -1.74 1.83; N -0.68 2.47 1.49; N -2.87 -1.10 0.63; Ti 1.93 2.17 -1.28; Al 1.21 2.67 1.46; N -1.65 -1.06 -2.69; N 0.78 1.59 -2.84"}, "total_energies_over_the_lowest_site's_on_the_searches'_settings_eV": {"an_even_sample_of_the_places": [["1 Al, 3 Ti", 0.29], ["1 Al, 4 Ti", 1.52], ["1 Al, 4 Ti", 2.89], ["1 Al, 3 Ti", 3.5], ["1 N, 4 Ti", 4.05], ["1 Al, 1 N, 3 Ti", 3.7], ["2 Al, 1 N, 2 Ti", 4.19], ["1 N, 3 Ti", 4.54], ["1 Al, 1 N, 4 Ti", 4.77], ["1 Al, 1 N, 2 Ti", 5.08]], "one_period_of_the_chain": [{"from": "1 Al, 3 Ti", "site_eV": 3.1, "jump_Å": 3.4, "through": "1 Al, 2 Ti", "converged_saddle_eV": 3.33}, {"from": "1 Al, 4 Ti", "site_eV": 0.12, "jump_Å": 3.4, "through": "1 Al, 1 Ti", "rough_path's_top_eV": 1.97}, {"from": "1 Al, 2 Ti", "site_eV": 1.18, "jump_Å": 1.7, "through": "1 Al, 2 Ti", "top_eV": 1.51}, {"from": "1 Al, 3 Ti", "site_eV": 0.29, "jump_Å": 2.2, "through": "2 Ti", "top_eV": 2.02}, {"from": "4 Ti", "site_eV": 1.48, "jump_Å": 0.9, "through": "4 Ti", "top_eV": 1.13}, {"from": "5 Ti", "site_eV": 1.1, "jump_Å": 1.0, "through": "4 Ti", "top_eV": 1.59}, {"from": "5 Ti", "site_eV": 1.45, "jump_Å": 0.8, "through": "5 Ti", "top_eV": 2.88}, {"from": "5 Ti", "site_eV": 1.35, "jump_Å": 2.2, "through": "5 Ti", "top_eV": 2.17}, {"from": "5 Ti", "site_eV": 0.3, "jump_Å": 1.7, "saddle": "none on the potential"}, {"from": "4 Ti", "site_eV": 3.02, "jump_Å": 1.2, "through": "3 Ti", "top_eV": 3.52}]}}}}, "doubts": ["The chain is one on which the added N atom itself travels. Trading places with the host's own N wasn't searched, and may be easier."], "run_times": ["r²SCAN relaxation of the glass alone, in VASP, 3 runs (120 atoms): 583 to 7,704 s each on 16 vCPUs (AMD EPYC, Intel Xeon).", "a map of the guest's sites and hops on the learned potential PET-MAD-S 1.6, 3 runs (121 atoms): 5,262 to 7,493 s each on 32 vCPUs (AMD EPYC).", "r²SCAN single points, relaxations and vibrations at the guest's sites, in VASP, 8 runs (121 atoms): 354 to 4,008 s each on 32 vCPUs (AMD EPYC, Intel Xeon).", "final r²SCAN single point without spin, in VASP, 13 runs (120 to 121 atoms): 763 to 1,571 s each on 32 vCPUs (AMD EPYC, Intel Xeon).", "final r²SCAN single point with spin, in VASP, 10 runs (120 to 121 atoms): 2,116 to 4,196 s each on 32 vCPUs (AMD EPYC, Intel Xeon).", "r²SCAN single points with and without spin, in VASP, 10 runs (120 to 121 atoms): 593 to 1,390 s each on 16 vCPUs (AMD EPYC, Intel Xeon).", "final PBEsol single point without spin, in VASP, 13 runs (120 to 121 atoms): 240 to 623 s each on 32 vCPUs (AMD EPYC, Intel Xeon).", "final RPBE single point without spin, in VASP, 13 runs (120 to 121 atoms): 294 to 805 s each on 32 vCPUs (AMD EPYC, Intel Xeon).", "r²SCAN relaxation of the glass with its guest taken out, in VASP, 24 runs (120 atoms): 736 to 3,209 s each on 16 vCPUs (AMD EPYC, Intel Xeon).", "r²SCAN single points, saddles and vibrations along the guest's chains of hops, in VASP, 3 runs (121 atoms): 11,324 to 13,214 s each on 32 vCPUs (AMD EPYC).", "r²SCAN single points of the guest's gas or crystal, in VASP (2 atoms): 238 s on 16 vCPUs (Intel Xeon).", "PBEsol single points of the guest's gas or crystal, in VASP (2 atoms): 214 s on 16 vCPUs (AMD EPYC).", "RPBE single points of the guest's gas or crystal, in VASP (2 atoms): 328 s on 16 vCPUs (AMD EPYC)."]}